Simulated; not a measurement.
{"formula": "YSc4Zn5", "space_group": "P4/mmm", "property": "surface energy and work function", "of": {"face": "(1 1 0)", "termination": "YSc4Zn5, with YSc4Zn5 at 2.39 Å beneath it as cut"}, "method": {"name": "r²SCAN on a slab", "program": "dft", "known_error": "In our r²SCAN tests, work functions were 0.2 eV too low on average and up to 0.7 (37 faces of 16 crystals), and five elements' mean surface energies within 21% of measurement; compounds' are untested."}, "notes": ["The surface stress is rough: in our test on one face of a metal, it went from 0.8 to 1.9 N/m with the mesh and the thickness.", "The cut breaks 19.8 Sc–Zn (2.86 to 2.90 Å), 9.9 Sc–Sc (3.38 Å), 5.0 Y–Zn (3.08 Å) and 2.5 Y–Y (3.38 Å) bonds per nm², for the two new faces together.", "The slab is bare and stoichiometric. A learned potential (PET-OMat) chose its cut and starting positions, from which r²SCAN relaxed it. A reconstruction may have been missed, and no other thickness was tried."], "values": {"surface_energy_J_per_m2": 1.35, "work_function_eV": 3.82, "tensile_surface_stress_averaged_over_directions_N_per_m": 1.2, "outer_atoms_move_out_from_slab_middle_A": {"Zn": {"least": -0.14, "greatest": -0.04}, "Y": 0.26, "Sc": -0.06}}, "structure": {"cell": {"a": 3.378, "c": 16.885}, "sites": [["Y", "1a", 0, 0, 0], ["Sc", "2g", 0, 0, 0.2082], ["Sc", "2g", 0, 0, 0.4027], ["Zn", "1d", 0.5, 0.5, 0.5], ["Zn", "2h", 0.5, 0.5, 0.1147], ["Zn", "2h", 0.5, 0.5, 0.3048]], "relaxed_in": "r²SCAN", "starting_structure": "a calculated one from the Alexandria database", "slab": {"atoms": 50, "thickness_A": 11.9, "surface_cell": {"a": 4.78, "b": 16.88, "gamma": 90.0}}}, "ground_state": {"method": "r²SCAN", "program": "dft", "energy_above_hull_meV_per_atom": 7, "magnetic_order": "none"}, "run_times": {"this_property": ["The learned potential PET-OMat, first guess at the structure, which DFT may not use (10 atoms): 13 s on 4 vCPUs (Intel Xeon).", "The learned potential PET-OMat, screening and relaxations of candidate slabs, 3 runs (at most 112 atoms): from 30 s (1 face) to 3.1 min (15 faces) on 16 vCPUs (AMD EPYC), summing to 4.1 min.", "r²SCAN relaxation in a fixed cell, 3 runs (cell with vacuum): from 10 s (10 atoms, 121 k-points, 4 steps) to 2.4 min (40 atoms, 33 k-points, 4 steps) on 16 vCPUs, summing to 3.8 min.", "r²SCAN single point, 5 runs: from 14 s (10 atoms, 1,024 k-points) to 52 s (40 atoms, 64 k-points, cell with vacuum) on 16 vCPUs, summing to 2.5 min.", "r²SCAN single point (10 atoms, 256 k-points, cell with vacuum): 82 s on 4 vCPUs (Intel Xeon).", "Together these used 2.9 vCPU-hours.", "These runs were for 3 cuts of its faces together."]}}